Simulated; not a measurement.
{"formula": "SrTaO2N", "space_group": "C222_1", "property": "effective masses", "method": {"name": "r²SCAN without spin–orbit coupling or phonons, as the bare bands' conductivity masses, averaged over each edge's carriers at 300 K", "program": "The DFT code and BoltzTraP2 26.3.1", "known_error": "In our tests against HSE06 with spin–orbit coupling, r²SCAN's mean masses were 8% off for the electrons of 12 semiconductors and 13% off for the holes of nine, which were mostly too light."}, "notes": ["A carrier's mass is the harmonic mean over directions.", "The distance to the next band is the least at one k-point, among the states within 0.1 eV of the edge.", "Spin–orbit coupling on its heavy atoms can change the masses markedly.", "Coordinates of k are in the reciprocal axes of the conventional cell.", "The remaining notes are on the crystal's structure and ground state.", "The gap in r²SCAN is typically 20 to 30% too narrow, by our tests.", "With spin–orbit coupling a gap in r²SCAN is usually too narrow, so it needn't be nearer the real one than the gap without."], "values": {"electron_mass_mₑ": 0.55, "electron_masses_by_direction_mₑ": {"along a": 0.38, "along c": 0.43, "along b": 2.1}, "electron_density_of_states_mass_mₑ": 1.5, "effective_density_of_conduction_states_at_300_K_per_cm3": 4.8e+19, "conduction_bottom_at": "Γ", "distance_to_the_next_conduction_band_eV": 0.01, "hole_mass_mₑ": 1.2, "hole_masses_by_direction_mₑ": {"along c": 0.68, "along b": 1.0, "along a": 36}, "hole_density_of_states_mass_mₑ": 3.2, "effective_density_of_valence_states_at_300_K_per_cm3": 1.4e+20, "valence_top_at": "zone-boundary point k = (0, 1, 0)", "distance_to_the_next_valence_band_eV": 0.64}, "structure": {"cell": {"a": 7.966, "b": 8.061, "c": 8.138}, "sites": [["Sr", "8c", 0.2427, 0.0011, 0.2494], ["Ta", "8c", 0.0008, 0.2586, 0.9912], ["O", "4a", 0.9606, 0, 0], ["O", "4b", 0, 0.2375, 0.25], ["O", "8c", 0.249, 0.2124, 0.9997], ["N", "4a", 0.5342, 0, 0], ["N", "4b", 0, 0.7558, 0.25]], "relaxed_in": "r²SCAN", "starting_structure": "a calculated one from the Open Quantum Materials Database"}, "ground_state": {"method": "r²SCAN", "program": "dft", "energy_above_hull_meV_per_atom": 0, "magnetic_order": "none"}, "run_times": {"this_property": ["r²SCAN single point with band energies, 6 runs (20 atoms, 32 k-points): from 20 s (bands at 42 k-points) to 50 s (bands at 320 k-points) on 16 vCPUs, summing to 3.3 min.", "r²SCAN single point with band energies (20 atoms, 32 k-points, bands at 1 k-point): 18 s on 4 vCPUs (Intel Xeon).", "BoltzTraP2, band interpolation and Boltzmann transport (20 atoms, 5 bands, 746 irreducible k-points): 19 s on 4 vCPUs (AMD EPYC).", "Together these used 56 vCPU-minutes."]}}